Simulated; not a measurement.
{"formula": "K2Cu3P4O12F4", "space_group": "P2_1/c", "property": "band gap", "method": {"name": "HSE06, without phonons or spin–orbit coupling", "program": "dft", "known_error": "In our tests on nine magnetic oxides of copper, HSE06's gap was always wider than the measured one, by 1.4 eV on average."}, "notes": ["The least direct gap is taken within one spin.", "Excitations within a partly filled d shell can absorb light far below this gap.", "Coordinates of k are in the reciprocal axes of the conventional cell.", "The remaining notes are on the crystal's structure and ground state.", "r²SCAN can choose the wrong magnetic order, or give one to a crystal that really has none."], "caution": "The crystal's structure or ground state is in some doubt; see the notes after the results.", "structure": {"cell": {"a": 11.32, "b": 5.126, "c": 13.813, "beta": 127.09}, "sites": [["K", "4e", 0.3087, 0.0245, 0.971], ["Cu", "2a", 0, 0, 0], ["Cu", "4e", 0.2841, 0.5131, 0.1753], ["P", "4e", 0.0246, 0.504, 0.889], ["P", "4e", 0.4316, 0.013, 0.3143], ["O", "4e", 0.0707, 0.7162, 0.4312], ["O", "4e", 0.1013, 0.1881, 0.4963], ["O", "4e", 0.1382, 0.5489, 0.2049], ["O", "4e", 0.3192, 0.5963, 0.6885], ["O", "4e", 0.408, 0.204, 0.8288], ["O", "4e", 0.4073, 0.0563, 0.6267], ["F", "4e", 0.097, 0.0563, 0.3242], ["F", "4e", 0.405, 0.6424, 0.8993]], "relaxed_in": "r²SCAN", "starting_structure": "a measured one from the Crystallography Open Database"}, "values": {"band_gap_eV": 3.9, "gap_type": "between opposite spins", "valence_top_at": "zone-boundary point k = (0.5, 0.5, −0.5)", "conduction_bottom_at": "zone-boundary point k = (0.5, 0.5, −0.5)", "least_direct_gap_eV": 4.06, "least_direct_gap_at": "zone-boundary point k = (0.5, 0.5, −0.5)", "sizes_of_the_largest_moments_within_atomic_spheres_μB": {"Cu": 0.79}}, "ground_state": {"method": "r²SCAN", "program": "dft", "energy_above_hull_meV_per_atom": 0, "band_gap_eV": 1.31, "magnetic_order": "ferrimagnetic", "kind_of_order_is_decided_in_this_method": false}, "notes_on_the_results": {"notes": ["The valence top is in the minority spin, and the conduction bottom in the other.", "The remaining notes are on the crystal's structure and ground state.", "The magnetic order is undecided, since the lowest states are too close to rank with confidence.", "The gap depends on the order: in r²SCAN and on the same k-points, another state, with opposed spins and no net moment, has a gap that is 0.23 eV wider."]}, "run_times": {"this_property": ["HSE06 single point with band energies (50 atoms, 12 k-points, bands at 6 k-points, spin-polarised): 69 s on 32 vCPUs (AMD EPYC)."]}}